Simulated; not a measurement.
{"material": "amorphous Hf₀.₉Mg₀.₁O₁.₉ on 4H-SiC", "family": "amorphous insulators on GaN and silicon carbide", "design": {"channel": "4H-SiC", "host": "Hf", "guest": "Mg", "share": 0.1, "nitrogen": 0}, "what": "one periodic stack of partly crystallised Hf₀.₉Mg₀.₁O₁.₉ and 4H-SiC(0001), with two interfaces", "formula": "Hf29Mg3C120H24O73Si120", "method": "Quenched from the melt with the learned potential PET-MAD, and partly relaxed in r²SCAN with the channel's inner planes held. The barriers use this stack's line-up, HSE06 edges for the channel, and dielectric-dependent PBE0 edges for the vibrating glass. The channel is two mirrored halves, whose backs are capped with hydrogen and face each other across a gap.", "check_against_measurements": {"summary": "Barriers for holes were compared with 18 photoemission values from three groups, mostly of simple oxides on GaN. A change of insulator within one group's values was 0.63 eV off, against 1.03 eV for predicting no change, but among the metal oxides alone it was hardly better than predicting no change. Barriers for electrons failed the same check (1.6 eV off, no better than no change), and oxynitrides, the interface's own dipole and the other properties are unchecked.", "properties": {"barrier for holes": {"bar": "missed, with an error in a change of 0.63 eV, where 0.5 was allowed and predicting no change gives 1.03", "least_change_taken_as_resolved": "0.65 eV"}}, "failed": {"barrier for electrons": "an error in a change of 1.63 eV, against a bar of 0.50 and 1.60 for predicting no change"}}, "known_limit": "Against 12 measured cases on GaN and SiC, ten of this method's conduction edges were within about 0.8 eV, as often high as low. MgO's was about 3 eV too low, and that of an oxide of Al and Ti 1.5 eV too high. So a change in the barrier for electrons between insulators was no better than predicting none.", "caveats": ["By our own rule, a cell is partly crystallised if its cations' strongest Bragg peak is over half a perfect crystal's. Glassy ones have 0.15 to 0.4 of it, and some lie between.", "The hybrid's gaps of these glasses can miss those of real films by about 2 eV either way. Silica's is 9.9 eV against a measured 8.9 (Afanas'ev and Stesmans, 2000), and MgO's barriers on GaN are 2.3 eV for holes and 0.1 for electrons, against a measured 1.2 and 2.8 (Supardan and colleagues, 2019)."], "against_photoemission": "This very pair wasn't compared. In the check's HfO₂ on 4H-SiC, the insulator's conduction edge over the channel's valence edge is 0.23 eV above one group's measured value, and the barrier for holes is 0.57 eV above one group's measured value. This design may miss by another amount.", "quench_ps": 13.8, "partly_crystallised": true, "strongest_bragg_peak_of_the_cations": 0.698, "barriers_ev": {"electrons": 0.814, "holes": 2.041}, "r2scan_gap_at_one_k_point_ev": 2.893, "largest_force_left_ev_angstrom": 0.025, "structure_from_learned_potential": {"lattice_angstrom": [[9.228, 5.328, 0.0], [-9.228, 5.328, 0.0], [0.0, 0.0, 43.644]], "sites_fractional": [["Si", 0.0043, 0.4998, 0.6291], ["Si", 0.1636, 0.8312, 0.6271], ["Si", 0.9976, 0.9982, 0.6276], ["Si", 0.166, 0.3309, 0.6293], ["Si", 0.3328, 0.667, 0.6259], ["Si", 0.3314, 0.1629, 0.6282], ["Si", 0.497, 0.4926, 0.6272], ["Si", 0.6619, 0.8282, 0.6269], ["Si", 0.4917, 0.9947, 0.6291], ["Si", 0.6657, 0.3306, 0.6277], ["Si", 0.8287, 0.6648, 0.6294], ["Si", 0.829, 0.1641, 0.6295], ["C", 0.1649, 0.6653, 0.6129], ["C", 0.3301, 0.998, 0.6133], ["C", 0.1665, 0.166, 0.6139], ["C", 0.3313, 0.4968, 0.6138], ["C", 0.4987, 0.8335, 0.6129], ["C", 0.4981, 0.3282, 0.6132], ["C", 0.6629, 0.6622, 0.6132], ["C", 0.8299, 0.9978, 0.6142], ["C", 0.6622, 0.1621, 0.6142], ["C", 0.8348, 0.4995, 0.6152], ["C", 0.9956, 0.8301, 0.614], ["C", 0.9986, 0.3301, 0.6147], ["Si", 0.1658, 0.6662, 0.57], ["Si", 0.3331, 1.0, 0.5702], ["Si", 0.1668, 0.167, 0.5705], ["Si", 0.3327, 0.499, 0.5703], ["Si", 0.5, 0.8339, 0.57], ["Si", 0.4995, 0.3321, 0.5701], ["Si", 0.6661, 0.6658, 0.5701], ["Si", 0.8326, 0.9999, 0.5706], ["Si", 0.6657, 0.1655, 0.5707], ["Si", 0.8339, 0.5002, 0.571], ["Si", 0.9988, 0.8325, 0.5705], ["Si", 0.9996, 0.3325, 0.5709], ["C", 0.1667, 0.5, 0.5559], ["C", 0.3333, 0.8333, 0.5559], ["C", 0.1667, 1.0, 0.5559], ["C", 0.3333, 0.3333, 0.5559], ["C", 0.5, 0.6667, 0.5559], ["C", 0.5, 0.1667, 0.5559], ["C", 0.6667, 0.5, 0.5559], ["C", 0.8333, 0.8333, 0.5559], ["C", 0.6667, 1.0, 0.5559], ["C", 0.8333, 0.3333, 0.5559], ["C", 0.0, 0.6667, 0.5559], ["C", 0.0, 0.1667, 0.5559], ["Si", 0.1667, 0.5, 0.5125], ["Si", 0.3333, 0.8333, 0.5125], ["Si", 0.1667, 1.0, 0.5125], ["Si", 0.3333, 0.3333, 0.5125], ["Si", 0.5, 0.6667, 0.5125], ["Si", 0.5, 0.1667, 0.5125], ["Si", 0.6667, 0.5, 0.5125], ["Si", 0.8333, 0.8333, 0.5125], ["Si", 0.6667, 1.0, 0.5125], ["Si", 0.8333, 0.3333, 0.5125], ["Si", 0.0, 0.6667, 0.5125], ["Si", 0.0, 0.1667, 0.5125], ["C", 0.1667, 0.6667, 0.4981], ["C", 0.3333, 0.0, 0.4981], ["C", 0.1667, 0.1667, 0.4981], ["C", 0.3333, 0.5, 0.4981], ["C", 0.5, 0.8333, 0.4981], ["C", 0.5, 0.3333, 0.4981], ["C", 0.6667, 0.6667, 0.4981], ["C", 0.8333, 0.0, 0.4981], ["C", 0.6667, 0.1667, 0.4981], ["C", 0.8333, 0.5, 0.4981], ["C", 0.0, 0.8333, 0.4981], ["C", 0.0, 0.3333, 0.4981], ["Si", 0.1667, 0.6667, 0.4548], ["Si", 0.3333, 0.0, 0.4548], ["Si", 0.1667, 0.1667, 0.4548], ["Si", 0.3333, 0.5, 0.4548], ["Si", 0.5, 0.8333, 0.4548], ["Si", 0.5, 0.3333, 0.4548], ["Si", 0.6667, 0.6667, 0.4548], ["Si", 0.8333, 0.0, 0.4548], ["Si", 0.6667, 0.1667, 0.4548], ["Si", 0.8333, 0.5, 0.4548], ["Si", 0.0, 0.8333, 0.4548], ["Si", 0.0, 0.3333, 0.4548], ["C", 1.0, 0.5, 0.4405], ["C", 0.1667, 0.8333, 0.4405], ["C", 0.0, 0.0, 0.4405], ["C", 0.1667, 0.3333, 0.4405], ["C", 0.3333, 0.6667, 0.4405], ["C", 0.3333, 0.1667, 0.4405], ["C", 0.5, 0.5, 0.4405], ["C", 0.6667, 0.8333, 0.4405], ["C", 0.5, 1.0, 0.4405], ["C", 0.6667, 0.3333, 0.4405], ["C", 0.8333, 0.6667, 0.4405], ["C", 0.8333, 0.1667, 0.4405], ["Si", 1.0, 0.5, 0.3971], ["Si", 0.1667, 0.8333, 0.3971], ["Si", 0.0, 0.0, 0.3971], ["Si", 0.1667, 0.3333, 0.3971], ["Si", 0.3333, 0.6667, 0.3971], ["Si", 0.3333, 0.1667, 0.3971], ["Si", 0.5, 0.5, 0.3971], ["Si", 0.6667, 0.8333, 0.3971], ["Si", 0.5, 1.0, 0.3971], ["Si", 0.6667, 0.3333, 0.3971], ["Si", 0.8333, 0.6667, 0.3971], ["Si", 0.8333, 0.1667, 0.3971], ["C", 0.1667, 0.6667, 0.3827], ["C", 0.3333, 0.0, 0.3827], ["C", 0.1667, 0.1667, 0.3827], ["C", 0.3333, 0.5, 0.3827], ["C", 0.5, 0.8333, 0.3827], ["C", 0.5, 0.3333, 0.3827], ["C", 0.6667, 0.6667, 0.3827], ["C", 0.8333, 0.0, 0.3827], ["C", 0.6667, 0.1667, 0.3827], ["C", 0.8333, 0.5, 0.3827], ["C", 0.0, 0.8333, 0.3827], ["C", 0.0, 0.3333, 0.3827], ["H", 0.1667, 0.6667, 0.3582], ["H", 0.3333, 0.0, 0.3582], ["H", 0.1667, 0.1667, 0.3582], ["H", 0.3333, 0.5, 0.3582], ["H", 0.5, 0.8333, 0.3582], ["H", 0.5, 0.3333, 0.3582], ["H", 0.6667, 0.6667, 0.3582], ["H", 0.8333, 0.0, 0.3582], ["H", 0.6667, 0.1667, 0.3582], ["H", 0.8333, 0.5, 0.3582], ["H", 0.0, 0.8333, 0.3582], ["H", 0.0, 0.3333, 0.3582], ["Si", 0.0077, 0.5053, 0.9995], ["Si", 0.1676, 0.8367, 0.9988], ["Si", 0.0018, 0.0092, 0.9996], ["Si", 0.1685, 0.338, 0.0005], ["Si", 0.3365, 0.6743, 0.0011], ["Si", 0.3322, 0.1718, 0.0003], ["Si", 0.5059, 0.5091, 0.999], ["Si", 0.6668, 0.8422, 0.9989], ["Si", 0.5021, 0.0093, 0.0008], ["Si", 0.6685, 0.3397, 0.9996], ["Si", 0.8408, 0.6781, 0.999], ["Si", 0.8351, 0.1758, 0.9992], ["C", 0.1688, 0.6719, 0.0145], ["C", 0.3329, 0.0048, 0.0138], ["C", 0.1688, 0.1725, 0.0149], ["C", 0.3369, 0.5061, 0.0139], ["C", 0.5013, 0.841, 0.0147], ["C", 0.5014, 0.3384, 0.0135], ["C", 0.6715, 0.6755, 0.0135], ["C", 0.834, 0.007, 0.0134], ["C", 0.6684, 0.1741, 0.0145], ["C", 0.8376, 0.5061, 0.0128], ["C", 0.0043, 0.8419, 0.0138], ["C", 0.0027, 0.3383, 0.0147], ["Si", 0.1667, 0.6674, 0.0577], ["Si", 0.3328, 0.0005, 0.0575], ["Si", 0.167, 0.1675, 0.0579], ["Si", 0.3341, 0.501, 0.0575], ["Si", 0.5003, 0.8347, 0.0578], ["Si", 0.5002, 0.3341, 0.0574], ["Si", 0.6677, 0.6685, 0.0571], ["Si", 0.8333, 0.001, 0.0571], ["Si", 0.6671, 0.168, 0.0577], ["Si", 0.8341, 0.5009, 0.057], ["Si", 0.0006, 0.8348, 0.0573], ["Si", 0.0003, 0.334, 0.0577], ["C", 0.1667, 0.5, 0.072], ["C", 0.3333, 0.8333, 0.072], ["C", 0.1667, 1.0, 0.072], ["C", 0.3333, 0.3333, 0.072], ["C", 0.5, 0.6667, 0.072], ["C", 0.5, 0.1667, 0.072], ["C", 0.6667, 0.5, 0.072], ["C", 0.8333, 0.8333, 0.072], ["C", 0.6667, 1.0, 0.072], ["C", 0.8333, 0.3333, 0.072], ["C", 0.0, 0.6667, 0.072], ["C", 0.0, 0.1667, 0.072], ["Si", 0.1667, 0.5, 0.1154], ["Si", 0.3333, 0.8333, 0.1154], ["Si", 0.1667, 1.0, 0.1154], ["Si", 0.3333, 0.3333, 0.1154], ["Si", 0.5, 0.6667, 0.1154], ["Si", 0.5, 0.1667, 0.1154], ["Si", 0.6667, 0.5, 0.1154], ["Si", 0.8333, 0.8333, 0.1154], ["Si", 0.6667, 1.0, 0.1154], ["Si", 0.8333, 0.3333, 0.1154], ["Si", 0.0, 0.6667, 0.1154], ["Si", 0.0, 0.1667, 0.1154], ["C", 0.1667, 0.6667, 0.1298], ["C", 0.3333, 0.0, 0.1298], ["C", 0.1667, 0.1667, 0.1298], ["C", 0.3333, 0.5, 0.1298], ["C", 0.5, 0.8333, 0.1298], ["C", 0.5, 0.3333, 0.1298], ["C", 0.6667, 0.6667, 0.1298], ["C", 0.8333, 0.0, 0.1298], ["C", 0.6667, 0.1667, 0.1298], ["C", 0.8333, 0.5, 0.1298], ["C", 0.0, 0.8333, 0.1298], ["C", 0.0, 0.3333, 0.1298], ["Si", 0.1667, 0.6667, 0.1731], ["Si", 0.3333, 0.0, 0.1731], ["Si", 0.1667, 0.1667, 0.1731], ["Si", 0.3333, 0.5, 0.1731], ["Si", 0.5, 0.8333, 0.1731], ["Si", 0.5, 0.3333, 0.1731], ["Si", 0.6667, 0.6667, 0.1731], ["Si", 0.8333, 0.0, 0.1731], ["Si", 0.6667, 0.1667, 0.1731], ["Si", 0.8333, 0.5, 0.1731], ["Si", 0.0, 0.8333, 0.1731], ["Si", 0.0, 0.3333, 0.1731], ["C", 1.0, 0.5, 0.1874], ["C", 0.1667, 0.8333, 0.1874], ["C", 0.0, 0.0, 0.1874], ["C", 0.1667, 0.3333, 0.1874], ["C", 0.3333, 0.6667, 0.1874], ["C", 0.3333, 0.1667, 0.1874], ["C", 0.5, 0.5, 0.1874], ["C", 0.6667, 0.8333, 0.1874], ["C", 0.5, 1.0, 0.1874], ["C", 0.6667, 0.3333, 0.1874], ["C", 0.8333, 0.6667, 0.1874], ["C", 0.8333, 0.1667, 0.1874], ["Si", 1.0, 0.5, 0.2308], ["Si", 0.1667, 0.8333, 0.2308], ["Si", 0.0, 0.0, 0.2308], ["Si", 0.1667, 0.3333, 0.2308], ["Si", 0.3333, 0.6667, 0.2308], ["Si", 0.3333, 0.1667, 0.2308], ["Si", 0.5, 0.5, 0.2308], ["Si", 0.6667, 0.8333, 0.2308], ["Si", 0.5, 1.0, 0.2308], ["Si", 0.6667, 0.3333, 0.2308], ["Si", 0.8333, 0.6667, 0.2308], ["Si", 0.8333, 0.1667, 0.2308], ["C", 0.1667, 0.6667, 0.2452], ["C", 0.3333, 0.0, 0.2452], ["C", 0.1667, 0.1667, 0.2452], ["C", 0.3333, 0.5, 0.2452], ["C", 0.5, 0.8333, 0.2452], ["C", 0.5, 0.3333, 0.2452], ["C", 0.6667, 0.6667, 0.2452], ["C", 0.8333, 0.0, 0.2452], ["C", 0.6667, 0.1667, 0.2452], ["C", 0.8333, 0.5, 0.2452], ["C", 0.0, 0.8333, 0.2452], ["C", 0.0, 0.3333, 0.2452], ["H", 0.1667, 0.6667, 0.2697], ["H", 0.3333, 0.0, 0.2697], ["H", 0.1667, 0.1667, 0.2697], ["H", 0.3333, 0.5, 0.2697], ["H", 0.5, 0.8333, 0.2697], ["H", 0.5, 0.3333, 0.2697], ["H", 0.6667, 0.6667, 0.2697], ["H", 0.8333, 0.0, 0.2697], ["H", 0.6667, 0.1667, 0.2697], ["H", 0.8333, 0.5, 0.2697], ["H", 0.0, 0.8333, 0.2697], ["H", 0.0, 0.3333, 0.2697], ["O", 0.6596, 0.2738, 0.8448], ["Mg", 0.6764, 0.6479, 0.8179], ["Hf", 0.2266, 0.5137, 0.9312], ["O", 0.4256, 0.6665, 0.9098], ["Hf", 0.1441, 0.1404, 0.6959], ["Hf", 0.1924, 0.6553, 0.8598], ["O", 0.0142, 0.0334, 0.9627], ["Hf", 0.9987, 0.2588, 0.7579], ["O", 0.1632, 0.8238, 0.9615], ["O", 0.9918, 0.1004, 0.7271], ["O", 0.183, 0.2889, 0.7725], ["Hf", 0.5138, 0.2872, 0.6985], ["O", 0.5353, 0.5554, 0.852], ["O", 0.4262, 0.5962, 0.7158], ["O", 0.7063, 0.7118, 0.9034], ["O", 0.815, 0.1625, 0.6672], ["O", 0.0921, 0.1373, 0.8753], ["O", 0.3727, 0.8261, 0.7647], ["O", 0.0393, 0.3865, 0.7216], ["O", 0.6663, 0.3286, 0.6654], ["Hf", 0.4933, 0.2239, 0.8158], ["O", 0.5229, 0.5182, 0.962], ["O", 0.6962, 0.3076, 0.7829], ["O", 0.4608, 0.065, 0.7877], ["O", 0.0007, 0.441, 0.7825], ["O", 0.1332, 0.9555, 0.718], ["O", 0.3287, 0.6674, 0.6629], ["O", 0.426, 0.9853, 0.908], ["O", 0.1641, 0.6414, 0.9078], ["Hf", 0.5052, 0.8581, 0.9337], ["O", 0.7288, 0.7976, 0.7264], ["O", 0.4796, 0.3409, 0.7809], ["Hf", 0.8485, 0.3939, 0.8185], ["O", 0.2677, 0.3637, 0.9122], ["O", 0.8546, 0.6884, 0.9615], ["O", 0.807, 0.6659, 0.6668], ["O", 0.3877, 0.0223, 0.8454], ["O", 0.5959, 0.6087, 0.7733], ["Hf", 0.2019, 0.0175, 0.8706], ["Mg", 0.6525, 0.9848, 0.6851], ["Hf", 0.5927, 0.7518, 0.8734], ["O", 0.1703, 0.8357, 0.6642], ["O", 0.2401, 0.4634, 0.8598], ["O", 0.7903, 0.1238, 0.7708], ["O", 0.6286, 0.0169, 0.8334], ["O", 0.0876, 0.9437, 0.912], ["O", 0.1231, 0.799, 0.8707], ["O", 0.9131, 0.2095, 0.8289], ["O", 0.8328, 0.1996, 0.9624], ["O", 0.4372, 0.0948, 0.7208], ["Hf", 0.5256, 0.7596, 0.7509], ["O", 0.9134, 0.947, 0.7837], ["O", 0.0071, 0.0114, 0.6644], ["Hf", 0.715, 0.5006, 0.7638], ["O", 0.6087, 0.4818, 0.7217], ["O", 0.789, 0.5466, 0.8097], ["Hf", 0.1587, 0.1533, 0.9314], ["O", 0.5474, 0.3879, 0.9065], ["Hf", 0.684, 0.5642, 0.9313], ["Hf", 0.2109, 0.5291, 0.6944], ["O", 0.5898, 0.9501, 0.7271], ["Hf", 0.3784, 0.4187, 0.756], ["Mg", 0.8521, 0.3422, 0.6907], ["Hf", 0.4282, 0.8813, 0.8113], ["Hf", 0.1783, 0.6364, 0.7683], ["O", 0.2052, 0.7164, 0.8122], ["O", 0.5906, 0.8479, 0.7923], ["Hf", 0.5756, 0.0725, 0.8726], ["O", 0.2031, 0.6938, 0.7197], ["O", 0.6505, 0.8183, 0.6648], ["Hf", 0.2828, 0.9002, 0.7014], ["O", 0.9987, 0.4729, 0.8519], ["O", 0.0087, 0.3411, 0.9083], ["O", 0.6485, 0.8524, 0.9619], ["O", 0.3299, 0.2912, 0.7181], ["O", 0.7024, 0.2973, 0.7234], ["O", 0.6771, 0.2224, 0.9068], ["O", 0.0244, 0.5035, 0.9615], ["Hf", 0.9316, 0.88, 0.7436], ["O", 0.341, 0.2329, 0.8428], ["Hf", 0.6071, 0.1233, 0.7517], ["Hf", 0.791, 0.0012, 0.8107], ["O", 0.5007, 0.4784, 0.6647], ["Hf", 0.3936, 0.382, 0.8758], ["Hf", 0.048, 0.2973, 0.8654], ["O", 0.6652, 0.3398, 0.9607], ["Hf", 0.6403, 0.6489, 0.6915], ["O", 0.328, 0.1621, 0.9017], ["O", 0.3268, 0.1711, 0.9612], ["O", 0.7481, 0.8352, 0.84], ["O", 0.0215, 0.4951, 0.6669], ["O", 0.1733, 0.3339, 0.6681], ["O", 0.3205, 0.5722, 0.7685], ["Hf", 0.051, 0.7416, 0.9232], ["O", 0.9, 0.6782, 0.7513], ["O", 0.5012, 0.0206, 0.9628], ["O", 0.1706, 0.3374, 0.9629], ["O", 0.6395, 0.9433, 0.8957], ["Hf", 0.4907, 0.1811, 0.931], ["O", 0.8645, 0.5446, 0.9163], ["O", 0.3328, 0.1623, 0.6667], ["Hf", 0.8552, 0.3529, 0.9326], ["O", 0.3395, 0.6807, 0.963], ["O", 0.4767, 0.9806, 0.6669], ["O", 0.4116, 0.7682, 0.8522]]}, "structure_after_r2scan": {"lattice_angstrom": [[9.228, 5.328, 0.0], [-9.228, 5.328, 0.0], [0.0, 0.0, 43.644]], "sites_fractional": [["Si", 0.0037, 0.497, 0.6296], ["Si", 0.1635, 0.8297, 0.6274], ["Si", 0.997, 0.9964, 0.6279], ["Si", 0.1649, 0.3288, 0.6293], ["Si", 0.3331, 0.6659, 0.6263], ["Si", 0.3307, 0.1612, 0.628], ["Si", 0.496, 0.4917, 0.627], ["Si", 0.6618, 0.826, 0.6269], ["Si", 0.4916, 0.993, 0.6289], ["Si", 0.6633, 0.3286, 0.6272], ["Si", 0.8291, 0.663, 0.6291], ["Si", 0.828, 0.1618, 0.6292], ["C", 0.1643, 0.6634, 0.6134], ["C", 0.3298, 0.9964, 0.6134], ["C", 0.1656, 0.1642, 0.6141], ["C", 0.3303, 0.4955, 0.6138], ["C", 0.4988, 0.8319, 0.6129], ["C", 0.4968, 0.3272, 0.6131], ["C", 0.663, 0.6607, 0.6131], ["C", 0.8297, 0.9962, 0.6142], ["C", 0.6617, 0.161, 0.614], ["C", 0.8342, 0.4973, 0.6153], ["C", 0.9959, 0.829, 0.6141], ["C", 0.9978, 0.3282, 0.6148], ["Si", 0.1656, 0.6657, 0.5702], ["Si", 0.3331, 0.9997, 0.5702], ["Si", 0.1667, 0.1667, 0.5705], ["Si", 0.3325, 0.4988, 0.5703], ["Si", 0.5, 0.8336, 0.57], ["Si", 0.4992, 0.3319, 0.57], ["Si", 0.6661, 0.6657, 0.5701], ["Si", 0.8326, 0.9996, 0.5706], ["Si", 0.6655, 0.1651, 0.5706], ["Si", 0.8342, 0.4999, 0.571], ["Si", 0.9989, 0.8323, 0.5706], ["Si", 0.9996, 0.3323, 0.5709], ["C", 0.1667, 0.5, 0.5559], ["C", 0.3333, 0.8333, 0.5559], ["C", 0.1667, 1.0, 0.5559], ["C", 0.3333, 0.3333, 0.5559], ["C", 0.5, 0.6667, 0.5559], ["C", 0.5, 0.1667, 0.5559], ["C", 0.6667, 0.5, 0.5559], ["C", 0.8333, 0.8333, 0.5559], ["C", 0.6667, 1.0, 0.5559], ["C", 0.8333, 0.3333, 0.5559], ["C", 0.0, 0.6667, 0.5559], ["C", 0.0, 0.1667, 0.5559], ["Si", 0.1667, 0.5, 0.5125], ["Si", 0.3333, 0.8333, 0.5125], ["Si", 0.1667, 1.0, 0.5125], ["Si", 0.3333, 0.3333, 0.5125], ["Si", 0.5, 0.6667, 0.5125], ["Si", 0.5, 0.1667, 0.5125], ["Si", 0.6667, 0.5, 0.5125], ["Si", 0.8333, 0.8333, 0.5125], ["Si", 0.6667, 1.0, 0.5125], ["Si", 0.8333, 0.3333, 0.5125], ["Si", 0.0, 0.6667, 0.5125], ["Si", 0.0, 0.1667, 0.5125], ["C", 0.1667, 0.6667, 0.4981], ["C", 0.3333, 0.0, 0.4981], ["C", 0.1667, 0.1667, 0.4981], ["C", 0.3333, 0.5, 0.4981], ["C", 0.5, 0.8333, 0.4981], ["C", 0.5, 0.3333, 0.4981], ["C", 0.6667, 0.6667, 0.4981], ["C", 0.8333, 0.0, 0.4981], ["C", 0.6667, 0.1667, 0.4981], ["C", 0.8333, 0.5, 0.4981], ["C", 0.0, 0.8333, 0.4981], ["C", 0.0, 0.3333, 0.4981], ["Si", 0.1667, 0.6667, 0.4548], ["Si", 0.3333, 0.0, 0.4548], ["Si", 0.1667, 0.1667, 0.4548], ["Si", 0.3333, 0.5, 0.4548], ["Si", 0.5, 0.8333, 0.4548], ["Si", 0.5, 0.3333, 0.4548], ["Si", 0.6667, 0.6667, 0.4548], ["Si", 0.8333, 0.0, 0.4548], ["Si", 0.6667, 0.1667, 0.4548], ["Si", 0.8333, 0.5, 0.4548], ["Si", 0.0, 0.8333, 0.4548], ["Si", 0.0, 0.3333, 0.4548], ["C", 1.0, 0.5, 0.4405], ["C", 0.1667, 0.8333, 0.4405], ["C", 0.0, 0.0, 0.4405], ["C", 0.1667, 0.3333, 0.4405], ["C", 0.3333, 0.6667, 0.4405], ["C", 0.3333, 0.1667, 0.4405], ["C", 0.5, 0.5, 0.4405], ["C", 0.6667, 0.8333, 0.4405], ["C", 0.5, 1.0, 0.4405], ["C", 0.6667, 0.3333, 0.4405], ["C", 0.8333, 0.6667, 0.4405], ["C", 0.8333, 0.1667, 0.4405], ["Si", 1.0, 0.5, 0.3971], ["Si", 0.1667, 0.8333, 0.3971], ["Si", 0.0, 0.0, 0.3971], ["Si", 0.1667, 0.3333, 0.3971], ["Si", 0.3333, 0.6667, 0.3971], ["Si", 0.3333, 0.1667, 0.3971], ["Si", 0.5, 0.5, 0.3971], ["Si", 0.6667, 0.8333, 0.3971], ["Si", 0.5, 1.0, 0.3971], ["Si", 0.6667, 0.3333, 0.3971], ["Si", 0.8333, 0.6667, 0.3971], ["Si", 0.8333, 0.1667, 0.3971], ["C", 0.1667, 0.6667, 0.3827], ["C", 0.3333, 0.0, 0.3827], ["C", 0.1667, 0.1667, 0.3827], ["C", 0.3333, 0.5, 0.3827], ["C", 0.5, 0.8333, 0.3827], ["C", 0.5, 0.3333, 0.3827], ["C", 0.6667, 0.6667, 0.3827], ["C", 0.8333, 0.0, 0.3827], ["C", 0.6667, 0.1667, 0.3827], ["C", 0.8333, 0.5, 0.3827], ["C", 0.0, 0.8333, 0.3827], ["C", 0.0, 0.3333, 0.3827], ["H", 0.1667, 0.6667, 0.3582], ["H", 0.3333, 0.0, 0.3582], ["H", 0.1667, 0.1667, 0.3582], ["H", 0.3333, 0.5, 0.3582], ["H", 0.5, 0.8333, 0.3582], ["H", 0.5, 0.3333, 0.3582], ["H", 0.6667, 0.6667, 0.3582], ["H", 0.8333, 0.0, 0.3582], ["H", 0.6667, 0.1667, 0.3582], ["H", 0.8333, 0.5, 0.3582], ["H", 0.0, 0.8333, 0.3582], ["H", 0.0, 0.3333, 0.3582], ["Si", 0.0055, 0.503, 0.9997], ["Si", 0.1689, 0.8344, 0.0005], ["Si", 0.0025, 0.0059, 0.9992], ["Si", 0.1686, 0.3364, 0.0005], ["Si", 0.3352, 0.6697, 0.0008], ["Si", 0.3324, 0.1686, 1.0], ["Si", 0.5058, 0.5056, 0.9991], ["Si", 0.6668, 0.8388, 0.9989], ["Si", 0.5019, 0.0051, 0.0008], ["Si", 0.6677, 0.3355, 0.9996], ["Si", 0.8408, 0.674, 0.9994], ["Si", 0.8354, 0.1726, 0.9996], ["C", 0.1686, 0.6683, 0.0149], ["C", 0.3343, 0.0032, 0.0142], ["C", 0.1688, 0.1701, 0.0145], ["C", 0.3374, 0.5035, 0.014], ["C", 0.5005, 0.8371, 0.0145], ["C", 0.501, 0.3354, 0.0135], ["C", 0.6718, 0.6729, 0.0134], ["C", 0.8346, 0.0041, 0.0132], ["C", 0.6681, 0.1705, 0.0145], ["C", 0.8361, 0.5028, 0.0131], ["C", 0.0038, 0.839, 0.0141], ["C", 0.0025, 0.3366, 0.0147], ["Si", 0.1667, 0.6664, 0.0578], ["Si", 0.3333, 0.0005, 0.0576], ["Si", 0.167, 0.1671, 0.0576], ["Si", 0.3342, 0.5005, 0.0574], ["Si", 0.5, 0.8339, 0.0577], ["Si", 0.5, 0.3334, 0.0573], ["Si", 0.6678, 0.6681, 0.0571], ["Si", 0.8335, 0.0005, 0.057], ["Si", 0.6669, 0.1674, 0.0577], ["Si", 0.8337, 0.5001, 0.0571], ["Si", 0.0003, 0.8344, 0.0574], ["Si", 0.0003, 0.3338, 0.0576], ["C", 0.1667, 0.5, 0.072], ["C", 0.3333, 0.8333, 0.072], ["C", 0.1667, 1.0, 0.072], ["C", 0.3333, 0.3333, 0.072], ["C", 0.5, 0.6667, 0.072], ["C", 0.5, 0.1667, 0.072], ["C", 0.6667, 0.5, 0.072], ["C", 0.8333, 0.8333, 0.072], ["C", 0.6667, 1.0, 0.072], ["C", 0.8333, 0.3333, 0.072], ["C", 0.0, 0.6667, 0.072], ["C", 0.0, 0.1667, 0.072], ["Si", 0.1667, 0.5, 0.1154], ["Si", 0.3333, 0.8333, 0.1154], ["Si", 0.1667, 1.0, 0.1154], ["Si", 0.3333, 0.3333, 0.1154], ["Si", 0.5, 0.6667, 0.1154], ["Si", 0.5, 0.1667, 0.1154], ["Si", 0.6667, 0.5, 0.1154], ["Si", 0.8333, 0.8333, 0.1154], ["Si", 0.6667, 1.0, 0.1154], ["Si", 0.8333, 0.3333, 0.1154], ["Si", 0.0, 0.6667, 0.1154], ["Si", 0.0, 0.1667, 0.1154], ["C", 0.1667, 0.6667, 0.1298], ["C", 0.3333, 0.0, 0.1298], ["C", 0.1667, 0.1667, 0.1298], ["C", 0.3333, 0.5, 0.1298], ["C", 0.5, 0.8333, 0.1298], ["C", 0.5, 0.3333, 0.1298], ["C", 0.6667, 0.6667, 0.1298], ["C", 0.8333, 0.0, 0.1298], ["C", 0.6667, 0.1667, 0.1298], ["C", 0.8333, 0.5, 0.1298], ["C", 0.0, 0.8333, 0.1298], ["C", 0.0, 0.3333, 0.1298], ["Si", 0.1667, 0.6667, 0.1731], ["Si", 0.3333, 0.0, 0.1731], ["Si", 0.1667, 0.1667, 0.1731], ["Si", 0.3333, 0.5, 0.1731], ["Si", 0.5, 0.8333, 0.1731], ["Si", 0.5, 0.3333, 0.1731], ["Si", 0.6667, 0.6667, 0.1731], ["Si", 0.8333, 0.0, 0.1731], ["Si", 0.6667, 0.1667, 0.1731], ["Si", 0.8333, 0.5, 0.1731], ["Si", 0.0, 0.8333, 0.1731], ["Si", 0.0, 0.3333, 0.1731], ["C", 1.0, 0.5, 0.1874], ["C", 0.1667, 0.8333, 0.1874], ["C", 0.0, 0.0, 0.1874], ["C", 0.1667, 0.3333, 0.1874], ["C", 0.3333, 0.6667, 0.1874], ["C", 0.3333, 0.1667, 0.1874], ["C", 0.5, 0.5, 0.1874], ["C", 0.6667, 0.8333, 0.1874], ["C", 0.5, 1.0, 0.1874], ["C", 0.6667, 0.3333, 0.1874], ["C", 0.8333, 0.6667, 0.1874], ["C", 0.8333, 0.1667, 0.1874], ["Si", 1.0, 0.5, 0.2308], ["Si", 0.1667, 0.8333, 0.2308], ["Si", 0.0, 0.0, 0.2308], ["Si", 0.1667, 0.3333, 0.2308], ["Si", 0.3333, 0.6667, 0.2308], ["Si", 0.3333, 0.1667, 0.2308], ["Si", 0.5, 0.5, 0.2308], ["Si", 0.6667, 0.8333, 0.2308], ["Si", 0.5, 1.0, 0.2308], ["Si", 0.6667, 0.3333, 0.2308], ["Si", 0.8333, 0.6667, 0.2308], ["Si", 0.8333, 0.1667, 0.2308], ["C", 0.1667, 0.6667, 0.2452], ["C", 0.3333, 0.0, 0.2452], ["C", 0.1667, 0.1667, 0.2452], ["C", 0.3333, 0.5, 0.2452], ["C", 0.5, 0.8333, 0.2452], ["C", 0.5, 0.3333, 0.2452], ["C", 0.6667, 0.6667, 0.2452], ["C", 0.8333, 0.0, 0.2452], ["C", 0.6667, 0.1667, 0.2452], ["C", 0.8333, 0.5, 0.2452], ["C", 0.0, 0.8333, 0.2452], ["C", 0.0, 0.3333, 0.2452], ["H", 0.1667, 0.6667, 0.2697], ["H", 0.3333, 0.0, 0.2697], ["H", 0.1667, 0.1667, 0.2697], ["H", 0.3333, 0.5, 0.2697], ["H", 0.5, 0.8333, 0.2697], ["H", 0.5, 0.3333, 0.2697], ["H", 0.6667, 0.6667, 0.2697], ["H", 0.8333, 0.0, 0.2697], ["H", 0.6667, 0.1667, 0.2697], ["H", 0.8333, 0.5, 0.2697], ["H", 0.0, 0.8333, 0.2697], ["H", 0.0, 0.3333, 0.2697], ["O", 0.6629, 0.261, 0.8444], ["Mg", 0.6726, 0.6316, 0.8172], ["Hf", 0.2296, 0.5011, 0.9301], ["O", 0.4261, 0.6514, 0.9097], ["Hf", 0.1427, 0.1357, 0.6962], ["Hf", 0.1902, 0.6439, 0.8588], ["O", 0.0161, 0.0237, 0.9621], ["Hf", 0.0102, 0.2465, 0.7633], ["O", 0.1681, 0.8223, 0.9634], ["O", 0.9978, 0.1013, 0.7284], ["O", 0.1918, 0.2697, 0.7777], ["Hf", 0.5075, 0.2783, 0.6986], ["O", 0.5352, 0.5381, 0.8523], ["O", 0.4276, 0.5919, 0.716], ["O", 0.7063, 0.6985, 0.9039], ["O", 0.812, 0.1598, 0.667], ["O", 0.0945, 0.1222, 0.8787], ["O", 0.3733, 0.8058, 0.7638], ["O", 0.1034, 0.41, 0.7321], ["O", 0.6596, 0.3244, 0.665], ["Hf", 0.4958, 0.2063, 0.8154], ["O", 0.5241, 0.5131, 0.9621], ["O", 0.7017, 0.2971, 0.7835], ["O", 0.4708, 0.0487, 0.7874], ["O", 0.0011, 0.4246, 0.7849], ["O", 0.1364, 0.9516, 0.7178], ["O", 0.3331, 0.6684, 0.6634], ["O", 0.4267, 0.9702, 0.9078], ["O", 0.1639, 0.636, 0.9077], ["Hf", 0.5026, 0.8453, 0.9338], ["O", 0.7333, 0.7911, 0.7261], ["O", 0.4845, 0.3231, 0.7797], ["Hf", 0.8495, 0.3944, 0.8189], ["O", 0.2723, 0.3473, 0.9133], ["O", 0.8576, 0.6784, 0.9616], ["O", 0.8092, 0.6613, 0.6665], ["O", 0.3947, 0.0101, 0.8447], ["O", 0.5994, 0.5919, 0.7725], ["Hf", 0.2034, 0.999, 0.8694], ["Mg", 0.6524, 0.979, 0.685], ["Hf", 0.5936, 0.7359, 0.8736], ["O", 0.1701, 0.8328, 0.6645], ["O", 0.243, 0.4413, 0.8604], ["O", 0.7927, 0.1096, 0.7712], ["O", 0.6337, 0.0014, 0.8337], ["O", 0.0957, 0.9177, 0.9113], ["O", 0.1278, 0.7895, 0.8623], ["O", 0.932, 0.1845, 0.8277], ["O", 0.8342, 0.1939, 0.9628], ["O", 0.4422, 0.0895, 0.721], ["Hf", 0.532, 0.7492, 0.7506], ["O", 0.9187, 0.9334, 0.7833], ["O", 0.0046, 0.0078, 0.6649], ["Hf", 0.7176, 0.4868, 0.762], ["O", 0.6115, 0.4751, 0.7203], ["O", 0.7929, 0.5409, 0.8087], ["Hf", 0.1576, 0.1331, 0.9297], ["O", 0.5465, 0.3739, 0.9068], ["Hf", 0.6813, 0.5486, 0.9314], ["Hf", 0.2171, 0.5249, 0.6942], ["O", 0.5938, 0.9429, 0.7272], ["Hf", 0.3781, 0.4043, 0.7579], ["Mg", 0.8325, 0.3383, 0.6871], ["Hf", 0.4291, 0.8608, 0.8106], ["Hf", 0.1843, 0.6092, 0.7664], ["O", 0.2102, 0.6919, 0.8108], ["O", 0.5912, 0.8276, 0.7928], ["Hf", 0.5768, 0.0562, 0.8725], ["O", 0.2049, 0.6888, 0.7187], ["O", 0.6516, 0.8143, 0.6648], ["Hf", 0.2849, 0.8936, 0.7013], ["O", 0.9996, 0.4522, 0.8523], ["O", 0.0127, 0.3326, 0.9086], ["O", 0.6482, 0.8455, 0.9619], ["O", 0.329, 0.2834, 0.7187], ["O", 0.7106, 0.2982, 0.7243], ["O", 0.6776, 0.2076, 0.9068], ["O", 0.0162, 0.505, 0.9614], ["Hf", 0.9356, 0.8701, 0.743], ["O", 0.3403, 0.2136, 0.8422], ["Hf", 0.6169, 0.1176, 0.7518], ["Hf", 0.7924, 0.9823, 0.8111], ["O", 0.4978, 0.478, 0.6645], ["Hf", 0.391, 0.363, 0.8755], ["Hf", 0.0494, 0.2817, 0.8655], ["O", 0.6643, 0.3324, 0.9607], ["Hf", 0.6431, 0.6439, 0.6908], ["O", 0.3307, 0.1445, 0.9011], ["O", 0.3284, 0.1633, 0.961], ["O", 0.7492, 0.8173, 0.8401], ["O", 0.0178, 0.487, 0.6678], ["O", 0.1709, 0.3301, 0.6683], ["O", 0.3381, 0.5625, 0.7725], ["Hf", 0.0445, 0.7191, 0.9284], ["O", 0.8997, 0.6678, 0.7499], ["O", 0.5011, 0.0116, 0.9628], ["O", 0.1701, 0.3382, 0.9631], ["O", 0.639, 0.9268, 0.8959], ["Hf", 0.4905, 0.1677, 0.931], ["O", 0.8589, 0.5285, 0.916], ["O", 0.3322, 0.1606, 0.6666], ["Hf", 0.8553, 0.3415, 0.9323], ["O", 0.3362, 0.6709, 0.9626], ["O", 0.4781, 0.9793, 0.6668], ["O", 0.4113, 0.754, 0.8527]]}, "definitions": "The barrier for holes is the channel's valence edge less the insulator's, and that for electrons is the insulator's conduction edge less the channel's. By our own rule, the glass's valence edge passes over one filled level for every 20 anions, which in oxides usually puts it 0.2 to 0.7 eV under the highest, and with nitrogen can put it further. Its conduction edge passes over up to as many empty levels that are spread over fewer than ten atoms.", "run_times": ["r²SCAN and HSE06 on the channel's crystal (8 atoms): 8 s on 16 vCPUs (Intel Xeon).", "melt, quench and vibrations of the glass with PET-MAD, 6 runs (104 atoms): 1,799 to 2,653 s each on 4 vCPUs (AMD EPYC).", "r²SCAN relaxation of the glass in the DFT code, 6 runs (104 atoms): 200 to 712 s each on 16 vCPUs (AMD EPYC).", "levels of the glass in the DFT code, once with HSE06 and twice with dielectric-dependent PBE0, 6 runs (104 atoms): 451 to 629 s each on 16 vCPUs (AMD EPYC).", "melt and quench of the insulator on the channel with PET-MAD, 10 runs (273 atoms): 1,265 to 5,792 s each on 16 vCPUs (AMD EPYC).", "r²SCAN relaxation of the stack in the DFT code, 10 runs (369 atoms): 185 to 713 s each on 16 vCPUs (AMD EPYC, Intel Xeon)."]}